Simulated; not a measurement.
{"formula": "Ba8Au3Si43", "space_group": "R32", "property": "relaxed structure and formation energy", "method": {"name": "r²SCAN", "program": "dft", "known_error": "On alloys and other crystals with few anions or none in our tests, it missed measured formation enthalpies by 0.05 eV per atom and volumes by 1.5% on average. Its competing phases and elements may have used any of our builds. Put on one zero, their energies agreed within 0.13 meV per atom in nine of ten, but about one magnetic run in fifty ended in another state."}, "notes": ["A learned potential took the relaxation's first steps, and DFT finished it. No distortion of lower symmetry was looked for, except any that an order of spins or orbitals brings, so the crystal may be unstable against one.", "The values with spin–orbit coupling rest on a further run, with no atom moved. All the others leave it out.", "The hull is built from a list of measured and predicted phases of these elements, in the same method. Most of those were relaxed by a learned potential and then loosely by DFT, which in a few left the potential's cell as it was.", "In our tests the cohesive energies of 22 transition metals missed by 0.4 eV per atom on average, and a compound carries its elements' errors in proportion.", "The states at the Fermi level are averaged over about 0.1 eV.", "A label such as Ba1 counts that element's sites, in the structure's order.", "The formation energy is relative to bcc Ba, fcc Au and diamond Si.", "Our list of phases has no other structure of this formula, so none was compared.", "The relaxed crystal is itself among the listed phases, one from the Materials Project."], "values": {"formation_energy_eV_per_atom": -0.245, "energy_above_hull_meV_per_atom": 25, "cohesive_energy_eV_per_atom": 4.45, "band_gap_eV": 0.0, "states_at_fermi_level_per_eV_per_atom": 0.37, "unenhanced_sommerfeld_coefficient_mJ_per_K2_per_mol_of_atoms": 0.88, "density_g_per_cm3": 4.27, "volume_Å3_per_atom": 20.89, "magnetic_order": "none", "formation_energy_with_spin_orbit_eV_per_atom": -0.251, "band_gap_with_spin_orbit_eV": 0.0, "states_at_fermi_level_with_spin_orbit_per_eV_per_atom": 0.37, "dimensions_of_bonding": 3, "is_polar": false, "nearest_neighbours_Å": {"Si–Si": 2.32, "Au–Si": 2.45, "Ba–Si": 3.3}, "neighbours": {"Ba1": "20 Si at 3.30 to 3.44 Å", "Ba2 and Ba3": "22 Si at 3.41 to 4.14 Å and 2 Au at 3.59 to 3.60 Å", "Au": "4 Si at 2.45 Å and 4 Ba (2 at 3.59 and 2 at 3.60 Å)", "Si1 and Si2": "4 Si at 2.32 to 2.40 Å and 4 Ba (1 at 3.30 to 3.35 and 3 at 3.71 to 4.03 Å) [more Si from 3.84 Å]", "Si3": "4 Si (2 at 2.43 and 2 at 2.44 Å) and 4 Ba (2 at 3.76 and 2 at 3.78 Å)", "Si4": "3 Si (1 at 2.39, 1 at 2.40 and 1 at 2.49 Å), 1 Au at 2.45 Å and 4 Ba (3 at 3.39 to 3.44 and 1 at 3.88 Å) [8 more Si at 3.85 to 3.93 Å]", "Si5 and Si6": "4 Si at 2.39 to 2.49 Å and 3 Ba at 3.41 to 3.64 Å [1 more Ba at 4.12 to 4.14 Å]", "Si7": "3 Si (2 at 2.40 and 1 at 2.45 Å), 1 Au at 2.45 Å and 4 Ba at 3.42 to 3.91 Å [10 more Si at 3.86 to 3.97 Å]", "Si8": "4 Si (1 at 2.36, 1 at 2.39 and 2 at 2.40 Å), 4 Ba at 3.32 to 3.88 Å and 2 Au at 3.85 and 3.89 Å [10 more Si at 3.84 to 3.92 Å]", "Si9": "4 Si (1 at 2.34 and 3 at 2.40 Å), 4 Ba (1 at 3.34 and 3 at 3.85 to 4.03 Å) and 1 Au at 3.88 Å [11 more Si at 3.82 to 3.92 Å]"}, "lowest_mixture_of_other_formulas": [{"formula": "Si", "share_of_atoms": 0.556}, {"formula": "Ba2AuSi3", "space_group": "Fddd", "share_of_atoms": 0.333, "formation_energy_eV_per_atom": -0.658, "structure_is_by_analogy": true}, {"formula": "BaSi2", "space_group": "Pnma", "share_of_atoms": 0.111, "formation_energy_eV_per_atom": -0.456, "structure_is_from": "the Materials Project"}], "energy_above_that_mixture_meV_per_atom": 25}, "structure": {"cell": {"a": 14.726, "c": 18.016}, "sites": [["Ba", "6c", 0, 0, 0.2496], ["Ba", "9d", 0.2382, 0, 0], ["Ba", "9e", 0.7381, 0, 0.5], ["Au", "9d", 0.7511, 0, 0], ["Si", "6c", 0, 0, 0.0666], ["Si", "6c", 0, 0, 0.4357], ["Si", "9e", 0.2508, 0, 0.5], ["Si", "18f", 0.021, 0.858, 0.1096], ["Si", "18f", 0.0241, 0.1649, 0.6074], ["Si", "18f", 0.0626, 0.2436, 0.1891], ["Si", "18f", 0.0625, 0.8193, 0.6861], ["Si", "18f", 0.0866, 0.5424, 0.4766], ["Si", "18f", 0.0871, 0.5437, 0.9801]], "relaxed_in": "r²SCAN", "before_relaxation": {"source": "a calculated one from the Materials Project", "space_group": "R32", "cell": {"a": 14.739, "c": 18.032}, "sites": [["Ba", "6c", 0, 0, 0.2495], ["Ba", "9d", 0.2387, 0, 0], ["Ba", "9e", 0.7387, 0, 0.5], ["Au", "9d", 0.7507, 0, 0], ["Si", "6c", 0, 0, 0.0665], ["Si", "6c", 0, 0, 0.4358], ["Si", "9e", 0.251, 0, 0.5], ["Si", "18f", 0.021, 0.8579, 0.1094], ["Si", "18f", 0.0242, 0.1649, 0.6072], ["Si", "18f", 0.0623, 0.2434, 0.1892], ["Si", "18f", 0.0621, 0.8193, 0.6862], ["Si", "18f", 0.0866, 0.5426, 0.4767], ["Si", "18f", 0.0871, 0.5434, 0.9802]]}}, "notes_on_the_results": {"notes": ["No moments survive from a start with parallel spins."]}, "run_times": {"relaxation_and_ground_state": ["The learned potential PET-MAD, first guess at the structure, which DFT may not use (54 atoms): 12 s on 4 vCPUs (Intel Xeon).", "r²SCAN single point, 4 runs (54 atoms): from 20 s (32 k-points, light settings) to 43 s (108 k-points) on 16 vCPUs (Intel Xeon), summing to 2.2 min.", "r²SCAN relaxation (54 atoms, 54 k-points, 5 steps): 91 s on 16 vCPUs (Intel Xeon).", "r²SCAN single point with band energies (54 atoms, 54 k-points, bands at 42 k-points): 67 s on 16 vCPUs (AMD EPYC).", "r²SCAN single point with density of states (54 atoms, 3×3×3 k-mesh, 6×6×6 k-mesh for the density of states): 81 s on 16 vCPUs (Intel Xeon).", "r²SCAN+SOC single point with density of states (54 atoms, 3×3×3 k-mesh, 6×6×6 k-mesh for the density of states): 2.8 min on 16 vCPUs (Intel Xeon).", "Together these used 2.4 vCPU-hours."]}}